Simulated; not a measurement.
{"formula": "Zr2TiSi2", "space_group": "P4/mbm", "property": "plasma frequency and Fermi velocity", "method": {"name": "r²SCAN", "program": "The DFT code and BoltzTraP2 26.3.1", "known_error": "In our tests on 28 metals, its plasma frequencies missed the measured ones by 13% in the median and were mostly too high, most of all in the magnets Fe and FeSn, at 1.7 and 2.6 times the measured."}, "notes": ["BoltzTraP2 interpolated the bands from 164 irreducible k-points. The sums over the Fermi surface are at 300 K, without spin–orbit coupling. The plasma frequency is Drude's, unscreened. All electrons are taken to have one mean free path λ, which isn't calculated. Correlations that make electrons heavier are left out.", "These are the figures of the magnetic order that is given, and can change much with that order.", "The remaining notes are on the crystal's structure and ground state.", "r²SCAN can give a metal moments that are too large, or that the real one lacks, and can choose the wrong order."], "structure": {"cell": {"a": 6.87, "c": 3.765}, "sites": [["Zr", "4g", 0.1738, 0.6738, 0], ["Ti", "2b", 0, 0, 0.5], ["Si", "4h", 0.3744, 0.8744, 0.5]], "relaxed_in": "r²SCAN", "starting_structure": "a calculated one from the Alexandria database"}, "values": {"plasma_frequency_eV": 2.04, "rms_fermi_velocity_1e5_m_per_s": 2.81, "resistivity_times_mean_free_path_1e-16_ohm_m2": 35.7, "lowest_plasma_frequency_eV": 1.88, "highest_plasma_frequency_eV": 2.12, "resistivity_times_mean_free_path_along_best_axis_1e-16_ohm_m2": 33.8, "resistivity_times_mean_free_path_along_worst_axis_1e-16_ohm_m2": 40.2}, "ground_state": {"method": "r²SCAN", "program": "dft", "energy_above_hull_meV_per_atom": 21, "magnetic_order": "antiferromagnetic"}, "notes_on_the_results": {"notes": ["The plasma frequency is 2.12 eV in the ab plane and 1.88 along c, with a root mean square of 2.04. On their own k-mesh, these sums have 0.36 states per eV and atom at the Fermi level.", "The resistivity times λ is 33.8 × 10⁻¹⁶ Ω m² in the ab plane and 40.2 along c, with a harmonic mean of 35.7."]}, "run_times": {"this_property": ["r²SCAN single point with band energies, 5 runs (20 atoms, 250 k-points, spin-polarised): from 31 s (bands at 30 k-points) to 77 s (bands at 320 k-points) on 16 vCPUs (AMD EPYC), summing to 4.7 min.", "BoltzTraP2, band interpolation and Boltzmann transport, 3 runs (20 atoms, 20 bands): from 3 s (30 irreducible k-points) to 4 s (164 irreducible k-points) on 4 vCPUs (Intel Xeon), summing to 10 s.", "Together these used 76 vCPU-minutes."]}}